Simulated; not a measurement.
{"formula": "Cu2FeSnS4", "space_group": "I-42m", "property": "refractive index and optical absorption", "method": {"name": "r²SCAN by independent particles, moved to HSE06's gap, without excitons, local fields, phonons or spin–orbit coupling", "program": "dft", "known_error": "We have no test on magnets, and in our tests on 54 other crystals with direct gaps over 1.2 eV, it missed the refractive index measured below the gap by 3% on average."}, "notes": ["HSE06 can open a false gap in a magnetic chalcogenide, pnictide or intermetallic compound of V, Cr, Fe, Co or Ni that is really a metal, or make a real gap far too wide: in one of our tests three times the measured one.", "The onsets share the error of HSE06's gap. In our tests on 44 magnetic insulators of 3d metals, HSE06 missed the measured gap, mostly an edge of absorption, by 0.7 eV on average, and was usually too wide.", "The remaining notes are on the crystal's structure and ground state.", "r²SCAN can choose the wrong magnetic order, or give one to a crystal that really has none."], "caution": "Some of these results are doubtful; see the notes after them.", "values": {"refractive_index_at_long_wavelengths": 2.99, "electronic_permittivity": 8.95, "refractive_index_at_589_nm": 3.52, "refractive_index_at_589_nm_by_polarisation": {"across c": 3.4, "along c": 3.77}, "birefringence_at_long_wavelengths": 0.041, "birefringence_at_589_nm": 0.483, "abbe_number": null, "onset_of_direct_absorption_at_1_per_μm_eV": 1.57, "onset_above_band_gap_eV": 0.05, "onset_of_direct_absorption_at_10_per_μm_eV": 1.94, "direct_absorption_at_589_nm_per_μm": 20, "efficiency_of_an_ideal_solar_cell_0.5_μm_thick_by_direct_absorption_percent": 29.9}, "structure": {"cell": {"a": 5.447, "c": 10.626}, "sites": [["Cu", "4d", 0, 0.5, 0.25], ["Fe", "2a", 0, 0, 0], ["Sn", "2b", 0, 0, 0.5], ["S", "8i", 0.2391, 0.2391, 0.1321]], "relaxed_in": "r²SCAN", "starting_structure": "a measured one from the Crystallography Open Database"}, "measured": ["The measured optical gap is 1.32 eV, at an unstated temperature, from a Tauc plot of absorbance, the lower of two powders, the other giving 1.39 eV, taken here to be of the form with space group I-42m (Alanazi et al., RSC Advances, 2019).", "A measured optical gap includes the effect of vibrations, which usually narrow it, by as much as 1 eV in the widest gaps. The exciton's binding lowers it too, and only some calculations include that. It can lie above a calculated one where the gap is indirect or forbidden, or where it is read from a Tauc plot, which depends on the kind of transition that is assumed."], "ground_state": {"method": "r²SCAN", "program": "dft", "energy_above_hull_meV_per_atom": 21, "magnetic_order": "antiferromagnetic"}, "notes_on_the_results": {"notes": ["Every transition is moved up by 0.86 eV, which makes the least direct gap 1.52 eV, as in HSE06. That is also its band gap.", "The transition across r²SCAN's least direct gap is weak: its Kane energy 2|p|²/m is 0.05 eV, as a mean over polarisations (0.08 across c and 0.00 along c). No transition at that point up to 3.0 eV higher has a mean Kane energy of 1 eV.", "Some polarisation reaches 1 per μm at 1.53 eV, and at 1.72 eV all of them do, a spread of 0.19 eV. By axis, it is first reached at 1.55 eV across c and 1.72 eV along c.", "Up to 9 eV, the mean ε₂, smoothed, has peaks of 11 at 2.4 eV, 7.6 at 5.7 eV and 7.8 at 8.5 eV.", "Light of 589 nm lies above the direct gap, so the index there is the real part of a complex one, which we haven't tested and which can change fast with the wavelength. The mean index doesn't rise from 656 nm to 486, where it is 3.89 and 3.00, so it has no Abbe number.", "Sunlight (AM1.5G) offers 28.2 mA/cm² above the band gap of 1.52 eV, of which a film 500 nm thick on a mirror, with no reflection at its front, absorbs 26.5. With only the radiative loss of a perfect absorber with that gap, a film's efficiency would be 29.9%. That is as uncertain as the absorption near the edge.", "The shift exceeds the gap that it corrects, so the strength of the absorption near the edge is uncertain. Where that absorption is strong, the index is uncertain too, even at long wavelengths. In a magnet one shift for all transitions is crude, and those within an ion's own shell, which colour many such crystals, are missing.", "The order of its spins splits polarisations that the given structure makes alike, so the spread of the onsets is unsure, and the birefringence may owe something to that order.", "The remaining notes are on the crystal's structure and ground state.", "Without a U, the gap in r²SCAN of a compound with moments on an open d shell can be several times too narrow."]}, "run_times": {"this_property": ["HSE06 single point with band energies (16 atoms, 36 k-points, bands at 5 k-points, spin-polarised): 8.5 min on 16 vCPUs (AMD EPYC).", "r²SCAN single point with independent-particle optics, 2 runs (16 atoms, 128 k-points, spin-polarised): 21 s (1 k-point for the optics, 33 empty bands) and 5.9 min (72 empty bands) on 16 vCPUs (AMD EPYC).", "Together these used 3.9 vCPU-hours."]}}